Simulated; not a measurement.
{"formula": "LaMg3Co", "space_group": "P2_1/m", "property": "relaxed structure and formation energy", "method": {"name": "r²SCAN", "program": "dft", "known_error": "On alloys and other crystals with few anions or none in our tests, it missed measured formation enthalpies by 0.05 eV per atom and volumes by 1.5% on average. Its competing phases and elements may have used any of our builds. Put on one zero, their energies agreed within 0.13 meV per atom in nine of ten, but about one magnetic run in fifty ended in another state."}, "notes": ["A learned potential took the relaxation's first steps, and DFT finished it. No distortion of lower symmetry was looked for, except any that an order of spins or orbitals brings, so the crystal may be unstable against one.", "The hull is built from a list of measured and predicted phases of these elements, in the same method. Most of those were relaxed by a learned potential and then loosely by DFT, which in a few left the potential's cell as it was.", "In our tests the cohesive energies of 22 transition metals missed by 0.4 eV per atom on average, and a compound carries its elements' errors in proportion.", "The states at the Fermi level are averaged over about 0.1 eV.", "A label such as Mg1 counts that element's sites, in the structure's order.", "The formation energy is relative to double hcp La, hcp Mg and ferromagnetic fcc Co (lower in r²SCAN than its usual form).", "Our list of phases has no other structure of this formula, so none was compared.", "r²SCAN puts the magnetic metals Cr, Fe and Co too low in energy beside many of their compounds, so one that has been made can seem unstable, most of all where that element is among its competing phases. In our tests, the formation energies of CoSb, Co₂P, Zr₂Co, HfCo₂, FeGe, FeSi and Cr₃Si lay about 0.1 to 0.2 eV per atom above measured ones, but those of Pt's alloys with Cr or Fe (CrPt₃, FePt, FePt₃ and Fe₃Pt) lay about as far below."], "values": {"formation_energy_eV_per_atom": 0.018, "energy_above_hull_meV_per_atom": 139, "cohesive_energy_eV_per_atom": 2.74, "band_gap_eV": 0.0, "states_at_fermi_level_per_eV_per_atom": 0.49, "unenhanced_sommerfeld_coefficient_mJ_per_K2_per_mol_of_atoms": 1.16, "density_g_per_cm3": 4.01, "volume_Å3_per_atom": 22.45, "magnetic_order": "none", "dimensions_of_bonding": 3, "is_polar": false, "nearest_neighbours_Å": {"La–Co": 2.28, "Mg–Co": 2.7}, "neighbours": {"La": "4 Co (1 at 2.28, 1 at 3.24 and 2 at 3.29 Å), 10 Mg at 3.27 to 3.71 Å and 2 La at 3.44 Å", "Mg1": "1 Co at 2.83 Å, 8 Mg at 3.04 to 3.45 Å and 4 La (1 at 3.50, 1 at 3.65 and 2 at 3.71 Å)", "Mg2": "2 Co at 2.70 and 2.78 Å, 6 Mg at 3.02 to 3.28 Å and 3 La (1 at 3.27, 1 at 3.46 and 1 at 3.48 Å)", "Co": "4 La (1 at 2.28, 1 at 3.24 and 2 at 3.29 Å) and 5 Mg (2 at 2.70, 2 at 2.78 and 1 at 2.83 Å)"}, "shortest_distances_of_other_pairs_Å": {"Co–Co": 3.67}, "lowest_mixture_of_other_formulas": [{"formula": "LaMg3", "space_group": "Fm-3m", "share_of_atoms": 0.8, "formation_energy_eV_per_atom": -0.152, "structure_is_from": "the Materials Project"}, {"formula": "Co", "share_of_atoms": 0.2}], "energy_above_that_mixture_meV_per_atom": 139}, "structure": {"cell": {"a": 5.315, "b": 6.095, "c": 7.134, "beta": 103.77}, "sites": [["La", "2e", 0.0686, 0.25, 0.4117], ["Mg", "2e", 0.0283, 0.25, 0.8938], ["Mg", "4f", 0.4825, 0.5023, 0.2123], ["Co", "2e", 0.6967, 0.25, 0.5193]], "relaxed_in": "r²SCAN", "before_relaxation": {"source": "a calculated one from the Alexandria database", "space_group": "P2_1/m", "cell": {"a": 5.363, "b": 6.055, "c": 7.224, "beta": 105.7}, "sites": [["La", "2e", 0.0824, 0.25, 0.4094], ["Mg", "2e", 0.03, 0.25, 0.8881], ["Mg", "4f", 0.486, 0.5019, 0.2096], ["Co", "2e", 0.6838, 0.25, 0.5219]]}}, "notes_on_the_results": {"notes": ["No lower state came from starting with parallel or opposed spins. The first, coarse run had moments, which died in the relaxation."]}, "run_times": {"relaxation_and_ground_state": ["The learned potential PET-OMat, first guess at the structure, which DFT may not use (10 atoms): 11 s on 4 vCPUs (AMD EPYC).", "r²SCAN single point, 4 runs (10 atoms): from 18 s (192 k-points, light settings) to 21 s (240 k-points, light settings) on 4 vCPUs (AMD EPYC), summing to 80 s.", "r²SCAN single point, 9 runs: from 12 s (10 atoms, 192 k-points, spin-polarised, light settings) to 24 s (20 atoms, 120 k-points, spin-polarised, light settings) on 16 vCPUs (AMD EPYC), summing to 2.6 min.", "r²SCAN relaxation, 2 runs (10 atoms, 180 k-points, spin-polarised, 9 steps): 41 to 50 s each on 16 vCPUs.", "r²SCAN single point with band energies (10 atoms, 192 k-points, bands at 292 k-points): 14 s on 16 vCPUs (AMD EPYC).", "Together these used 75 vCPU-minutes."]}}